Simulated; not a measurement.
{"formula": "MgFe2RuC", "space_group": "P4/mmm", "property": "relaxed structure and formation energy", "method": {"name": "r²SCAN", "program": "dft", "known_error": "On magnetic metals in our tests, it missed measured formation enthalpies by 0.08 eV per atom and volumes by 2% on average. Its competing phases and elements may have used any of our builds. Put on one zero, their energies agreed within 0.13 meV per atom in nine of ten, but about one magnetic run in fifty ended in another state."}, "notes": ["A learned potential took the relaxation's first steps, and DFT finished it. No distortion of lower symmetry was looked for, except any that an order of spins or orbitals brings, so the crystal may be unstable against one.", "The hull is built from a list of measured and predicted phases of these elements, in the same method. Most of those were relaxed by a learned potential and then loosely by DFT, which in a few left the potential's cell as it was.", "In our tests the cohesive energies of 22 transition metals missed by 0.4 eV per atom on average, and a compound carries its elements' errors in proportion.", "The states at the Fermi level are averaged over about 0.1 eV.", "Our list of phases has no other structure of this formula, so none was compared.", "r²SCAN puts the magnetic metals Cr, Fe and Co too low in energy beside many of their compounds, so one that has been made can seem unstable, most of all where that element is among its competing phases. In our tests, the formation energies of CoSb, Co₂P, Zr₂Co, HfCo₂, FeGe, FeSi and Cr₃Si lay about 0.1 to 0.2 eV per atom above measured ones, but those of Pt's alloys with Cr or Fe (CrPt₃, FePt, FePt₃ and Fe₃Pt) lay about as far below.", "r²SCAN can give a metal moments that are too large, or that the real one lacks, and can choose the wrong order."], "caution": "Some of these results are doubtful; see the notes after them.", "structure": {"cell": {"a": 3.889, "c": 4.05}, "sites": [["Mg", "1a", 0, 0, 0], ["Fe", "2e", 0, 0.5, 0.5], ["Ru", "1c", 0.5, 0.5, 0], ["C", "1d", 0.5, 0.5, 0.5]], "relaxed_in": "r²SCAN", "before_relaxation": {"source": "a calculated one from the Alexandria database", "space_group": "P4/mmm", "cell": {"a": 3.859, "c": 4.063}, "sites": [["Mg", "1a", 0, 0, 0], ["Fe", "2e", 0, 0.5, 0.5], ["Ru", "1c", 0.5, 0.5, 0], ["C", "1d", 0.5, 0.5, 0.5]]}}, "values": {"formation_energy_eV_per_atom": 0.07, "energy_above_hull_meV_per_atom": 116, "cohesive_energy_eV_per_atom": 4.92, "band_gap_eV": 0.0, "states_at_fermi_level_per_eV_per_atom": 0.32, "unenhanced_sommerfeld_coefficient_mJ_per_K2_per_mol_of_atoms": 0.74, "density_g_per_cm3": 6.75, "volume_Å3_per_atom": 12.25, "magnetic_order": "antiferromagnetic", "kind_of_order_is_decided_in_this_method": true, "net_moment_μB_per_formula_unit": 0.0, "dimensions_of_bonding": 3, "is_polar": false, "nearest_neighbours_Å": {"Fe–C": 1.94, "Ru–C": 2.03, "Mg–Ru": 2.75}, "neighbours": {"Mg": "4 Ru at 2.75 Å and 8 Fe at 2.81 Å [cuboctahedron]", "Fe": "2 C at 1.94 Å (180° apart), 4 Fe at 2.75 Å, 4 Mg at 2.81 Å and 4 Ru at 2.81 Å", "Ru": "2 C at 2.03 Å (180° apart), 4 Mg at 2.75 Å and 8 Fe at 2.81 Å", "C": "4 Fe at 1.94 Å and 2 Ru at 2.03 Å [CFe₄Ru₂ octahedron]"}, "shortest_distances_of_other_pairs_Å": {"Mg–Mg": 3.89, "Ru–Ru": 3.89}, "lowest_mixture_of_other_formulas": [{"formula": "Fe", "share_of_atoms": 0.4}, {"formula": "Mg3Ru2", "space_group": "P4_132", "share_of_atoms": 0.333, "formation_energy_eV_per_atom": -0.138, "structure_is_from": "the Materials Project"}, {"formula": "C", "share_of_atoms": 0.2}, {"formula": "Ru", "share_of_atoms": 0.067}], "energy_above_that_mixture_meV_per_atom": 116}, "notes_on_the_results": {"notes": ["The formation energy is relative to hcp Mg, ferromagnetic bcc Fe, hcp Ru and graphite.", "In its magnetic order, a distortion strains the crystal by up to 1.3%, which is averaged out in the structure that is given."]}, "run_times": {"relaxation_and_ground_state": ["The learned potential PET-OMat, first guess at the structure, which DFT may not use (5 atoms): 10 s on 4 vCPUs (AMD EPYC).", "r²SCAN single point, 19 runs: from 6 s (5 atoms, 686 k-points, light settings) to 20 s (10 atoms, 7×7×7 k-mesh, spin-polarised, light settings) on 4 vCPUs (AMD EPYC), summing to 4.1 min.", "r²SCAN single point, 5 runs (spin-polarised): from 11 s (20 atoms, 192 k-points, light settings) to 16 s (10 atoms, 768 k-points) on 16 vCPUs (AMD EPYC), summing to 65 s.", "r²SCAN relaxation (5 atoms, 588 k-points, spin-polarised, 5 steps): 14 s on 4 vCPUs (AMD EPYC).", "r²SCAN relaxation, 4 runs (spin-polarised): from 10 s (5 atoms, 588 k-points, 5 steps) to 23 s (20 atoms, 160 k-points, 5 steps) on 16 vCPUs (AMD EPYC), summing to 59 s.", "r²SCAN single point (10 atoms, 300 k-points, spin-polarised, light settings): 16 s on 4 vCPUs (AMD EPYC).", "r²SCAN single point with band energies (10 atoms, 768 k-points, bands at 284 k-points, spin-polarised): 22 s on 16 vCPUs (AMD EPYC).", "Together these used 58 vCPU-minutes."]}}